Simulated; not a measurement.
{"formula": "TiMn2Ir3", "space_group": "Cmmm", "property": "plasma frequency and Fermi velocity", "method": {"name": "r²SCAN", "program": "The DFT code and BoltzTraP2 26.3.1", "known_error": "In our tests on 28 metals, its plasma frequencies missed the measured ones by 13% in the median and were mostly too high, most of all in the magnets Fe and FeSn, at 1.7 and 2.6 times the measured."}, "notes": ["BoltzTraP2 interpolated the bands from 3531 irreducible k-points. The sums over the Fermi surface are at 300 K, without spin–orbit coupling. The plasma frequency is Drude's, unscreened. All electrons are taken to have one mean free path λ, which isn't calculated. Correlations that make electrons heavier are left out.", "These are the figures of the magnetic order that is given, and can change much with that order.", "The remaining notes are on the crystal's structure and ground state.", "r²SCAN can give a metal moments that are too large, or that the real one lacks, and can choose the wrong order.", "r²SCAN's large moments on Mn made several metals' volumes over 5% too large in our tests."], "values": {"plasma_frequency_eV": 2.59, "rms_fermi_velocity_1e5_m_per_s": 3.25, "resistivity_times_mean_free_path_1e-16_ohm_m2": 27.2, "lowest_plasma_frequency_eV": 2.46, "highest_plasma_frequency_eV": 2.83, "resistivity_times_mean_free_path_along_best_axis_1e-16_ohm_m2": 23.8, "resistivity_times_mean_free_path_along_worst_axis_1e-16_ohm_m2": 30.3, "spin_polarisation_of_current_percent": 50}, "structure": {"cell": {"a": 4.343, "b": 13.018, "c": 6.096}, "sites": [["Ti", "4i", 0, 0.3361, 0], ["Mn", "2a", 0, 0, 0], ["Mn", "2d", 0, 0, 0.5], ["Mn", "4j", 0, 0.3324, 0.5], ["Ir", "4l", 0, 0.5, 0.2501], ["Ir", "8n", 0, 0.1677, 0.2452]], "relaxed_in": "r²SCAN", "starting_structure": "a calculated one from the Alexandria database"}, "ground_state": {"method": "r²SCAN", "program": "dft", "energy_above_hull_meV_per_atom": 21, "magnetic_order": "ferromagnetic"}, "notes_on_the_results": {"notes": ["The plasma frequency is 2.83 eV along a, 2.48 along b and 2.46 along c, with a root mean square of 2.59.", "The resistivity times λ is 23.8 × 10⁻¹⁶ Ω m² along a, 28.6 along c and 30.3 along b, with a harmonic mean of 27.2.", "The mean plasma frequency is 2.25 eV for the majority spin and 1.29 eV for the minority spin, which add in squares. In these sums the two spins have 0.32 and 0.03 states per eV and atom, with root-mean-square velocities of 2.93 and 5.88 × 10⁵ m/s. With one relaxation time, the current's spin polarisation is 50%, in favour of the majority spin."]}, "run_times": {"this_property": ["r²SCAN single point with band energies, 22 runs (12 atoms, 540 k-points, spin-polarised): from 22 s (bands at 258 k-points) to 77 s (bands at 353 k-points) on 16 vCPUs, summing to 19 min.", "BoltzTraP2, band interpolation and Boltzmann transport, 4 runs (12 atoms, 13 bands): from 8 s (88 irreducible k-points) to 15 s (1,296 irreducible k-points) on 4 vCPUs (AMD EPYC), summing to 40 s.", "BoltzTraP2, band interpolation and Boltzmann transport (12 atoms, 13 bands, 3,531 irreducible k-points): 45 s on 32 vCPUs (AMD EPYC).", "Together these used 5.4 vCPU-hours."]}}